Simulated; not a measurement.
{"formula": "Li3NbO4", "space_group": "P2/c", "property": "point defect", "of": {"defect": "Mg on Li's site", "site": ["Li", "2e", 0, 0.6283, 0.25]}, "method": {"name": "r²SCAN supercell at one k-point, searched from several starting structures in PBEsol, corrected for its size, and set against HSE06's band edges", "program": "VASP 6.6.1, with our DFT code for the band edges and the permittivity, and pydefect 0.10.1 for the correction"}, "notes": ["The remaining notes are on the crystal's structure and ground state.", "In a wide-gap oxide of Ti, V, Nb, Ta, Mo or W, the gap in r²SCAN is typically 0 to 15% below the measured edge of absorption, by our tests."], "caution": "Some of these results are doubtful; see the notes after them.", "structure": {"cell": {"a": 5.11, "b": 6.009, "c": 5.109, "beta": 108.78}, "sites": [["Li", "2e", 0, 0.0884, 0.25], ["Li", "2e", 0, 0.6283, 0.25], ["Li", "2f", 0.5, 0.8713, 0.25], ["Nb", "2f", 0.5, 0.3416, 0.25], ["O", "4g", 0.257, 0.136, 0.0172], ["O", "4g", 0.2749, 0.3901, 0.4976]], "relaxed_in": "r²SCAN", "starting_structure": "a calculated one from the Open Quantum Materials Database"}, "values": {"host_band_gap_eV": 5.48, "stable_charges": [1, 0, -1], "transition_levels": [{"charges": "+1/0", "above_valence_band_eV": 4.37, "below_conduction_band_eV": 1.11, "kind": "electron localised at the defect"}, {"charges": "0/-1", "above_valence_band_eV": null, "below_conduction_band_eV": null}], "formation_energy_with_fermi_level_at_valence_band_top_eV": {"+1": -3.81, "0": 0.57, "-1": 5.29}, "formation_energy_with_fermi_level_in_mid_gap_eV": -1.07, "growth_for_these_energies": {"favours_the_defect": "most", "chemical_potentials_from_elements_at_0_K_eV": {"Mg": -2.43, "Li": -1.72}, "in_equilibrium_with": ["solid LiNbO₂ from the Materials Project", "solid Li₃Mg₂NbO₆ from OQMD"]}, "unpaired_electrons": {"+1": 0, "0": 1, "-1": 0}, "capture_of_a_carrier": {"charge_before": 0, "captures": "hole", "zero_phonon_line_eV": 4.37, "relaxation_energy_eV": 1.26, "mean_phonon_energy_meV": 65, "huang_rhys_factor": 19.3, "classical_barrier_to_nonradiative_capture_eV": 1.93, "emission_peak_if_radiative_eV": 3.11, "emission_width_at_300_K_eV": 0.73}}, "ground_state": {"method": "r²SCAN", "program": "our DFT code", "energy_above_hull_meV_per_atom": 6, "magnetic_order": "none"}, "notes_on_the_results": {"notes": ["Charges from +1 to −1 were calculated, in a supercell of 96 atoms whose images lie 9.8 Å apart. There, at one mean-value k-point, away from Γ, VASP relaxed 13 defect structures with PBEsol, and then, with r²SCAN, the best at each charge that the defect held. A relaxation stops, often at its first step in the second functional, once it is predicted to gain under 4 meV more in the first or 8 meV in the second, and that gain is counted. One that runs out of steps may have up to 50 meV left. The size correction (after Kumagai and Oba) uses a static permittivity of 15 to 29 by axis. Of three sites it is on the one that is lowest at a charge of +1, by 0.02 and 0.30 eV in PBEsol. Its other charges were started only there, and on another site its levels may differ.", "Aligned by the mean electrostatic potential, HSE06's valence-band top lies 0.76 eV below r²SCAN's, and its conduction-band bottom 0.40 eV above r²SCAN's, whose gap is 4.32 eV with the supercell's settings. Unless it is said below, a deep level stays put while those edges move, so its depth changes by that edge's shift.", "At the level (+1/0) the electron is localised on a pair of Nb that were 3.18 Å apart. Its energy is taken from the orbital that it fills, in the distorted cell with that orbital empty, since r²SCAN would spread it out, and moves with the conduction-band bottom from r²SCAN to HSE06. The level (0/−1) isn't settled, since if the localised electron comes out too deep, it comes out too near the conduction band. The crossing (+1/−1) doesn't depend on that, and lies 4.55 eV above the valence-band top.", "At a charge of +1, it has 6 O at 2.06 to 2.13 Å, where Li had 6 O at 2.11 to 2.19 Å. At a charge of −1, it has 6 O at 1.99 to 2.14 Å, where Li had 6 O at 2.11 to 2.19 Å. At a charge of 0 the defect has the localised electron. It is shared by two Nb, which close from 3.18 to 2.94 Å and hold 43% and 29% of its orbital.", "At a charge of 0 the defect can capture a hole from the valence-band top, which frees 4.37 eV. The atoms then move, by 2.2 amu^½ Å in mass-weighted distance, and give 1.26 eV to phonons, so the emission peaks at 3.11 eV. Of that relaxation, 0.39 eV is the correction for the cell's size, mostly for the ions' polarisation beyond it. The motion and its forces are only those within the cell. By the forces that set off that motion, the phonons' mean energy is 65 meV, and so the Huang–Rhys factor is 19. That makes the band 0.67 eV wide at half its height in the cold, and 0.73 eV at 300 K. The two states' parabolas cross 1.9 eV up, which is the classical barrier to capture without light. Any error in HSE06's gap passes into these energies. Stiff modes rule the phonons' mean energy, so the Huang–Rhys factor is a lower bound. The hole is taken from its band's edge, though by this method it first traps itself in this crystal, by 0.72 eV, which would lower the zero-phonon line by as much. In our tests in GaN, this method's emission peaks were 0.15 to 0.9 eV too low.", "By this method an electron also traps itself in the perfect crystal, by 0.81 eV, so no more than the rest of its depth binds it to the defect.", "These numbers aren't settled, and are only for information. Counted from the valence-band top, the runs put the level (0/−1) at 4.72 eV.", "O₂ is taken as no richer than at 1000 K and 1 bar, and all else is at 0 K. With the Fermi level less than 3.81 eV above the valence-band top, or less than 0.19 eV below the conduction-band bottom, its energy is below zero, so it would form until it had pushed the Fermi level back.", "The charge 0 is stable by only 0.17 eV, which is within this method's error, so it may not be stable at all. Only the nearest neighbours are listed, so longer bonds may be left out. In such a compound of Nb, HSE06's gap may be too wide as well as too narrow, and the levels' depths err with it. The edges' error also passes into the formation energies of charged states, and of those with a shallow or localised carrier.", "The remaining notes are on the crystal's structure and ground state.", "The crystal lies 6 meV per atom above another structure of this formula, a measured one (COD 2009724) in space group I-43m."], "on_the_method": {"known_error": "Twenty donors' levels were 0.15 eV from measured ones on average, but the seven deeper than 0.1 eV were 0.4 off and the worst 1.4; formation energies were 0.5 eV off for Schottky and Frenkel pairs, nearly all in halides, and a like calculation of neutral oxygen vacancies was 0.8 eV off."}}, "run_times": {"this_property": ["Our DFT code, r²SCAN single point (16 atoms, 60 k-points): 5 s on 4 vCPUs (Intel Xeon).", "Our DFT code, HSE06 single point with band energies (16 atoms, 45 k-points, bands at 6 k-points): 29 s on 16 vCPUs (AMD EPYC).", "Our DFT code, r²SCAN single point with band energies (16 atoms, 144 k-points, bands at 4 k-points): 9 s on 4 vCPUs (Intel Xeon).", "Our DFT code, r²SCAN DFPT Γ-point phonons, permittivity and Born charges with their ground state (16 atoms, 60 k-points, further k-points of its own for the field's response): 24 s on 16 vCPUs (AMD EPYC).", "pydefect, finite-size charge corrections, 19 runs: 2 to 4 s each on 4 vCPUs, summing to 63 s.", "Its runs, timed or not, include those on the perfect crystal, and any on an element, but not those behind its hull of competing phases."]}}